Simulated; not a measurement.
{"formula": "Cd2ZnTe3", "space_group": "Cc", "property": "point defect", "of": {"defect": "Li on Zn's site"}, "method": {"name": "HSE06 supercell at one k-point, with the atoms held where r²SCAN+rVV10 left them after a search in PBEsol, and corrected for its size", "program": "VASP 6.6.1, with our DFT code for the band gap and the permittivities, and pydefect 0.10.1 for the correction", "known_error": "Only two deep acceptors' levels were checked, which were 0.06 and 0.13 eV deeper than measured."}, "notes": ["Charges from +1 to −1 were calculated, in a supercell of 48 atoms whose images lie 11.9 Å apart. There, at one mean-value k-point, away from Γ, VASP relaxed eight defect structures with PBEsol, and then, with r²SCAN+rVV10, the best at each charge that the defect held. A relaxation stops, often at its first step in the second functional, once it is predicted to gain under 4 meV more in the first or 8 meV in the second, and that gain is counted. One that runs out of steps may have up to 50 meV left. The size correction (after Kumagai and Oba) uses a static permittivity of 10.5 to 10.6 by axis.", "Only the nearest neighbours are listed, so longer bonds may be left out.", "A shallow level's depth isn't the hybrid's own, since the model takes its mass and permittivity from the study in r²SCAN.", "The remaining notes are on the crystal's structure and ground state.", "The gap in r²SCAN+rVV10 is typically 20 to 30% too narrow, by our tests.", "With spin–orbit coupling a gap in r²SCAN+rVV10 is usually too narrow, so it needn't be nearer the real one than the gap without."], "caution": "Some of these results are doubtful; see the notes after them.", "values": {"host_band_gap_eV": 1.76, "stable_charges": [0, -1], "transition_levels": [{"charges": "0/-1", "above_valence_band_eV": 0.05, "below_conduction_band_eV": 1.71, "kind": "shallow acceptor"}]}, "structure": {"cell": {"a": 7.791, "b": 13.542, "c": 7.771, "beta": 109.16}, "sites": [["Cd", "4a", 0, 0.0845, 0], ["Cd", "4a", 0.0022, 0.2542, 0.4994], ["Zn", "4a", 0.0006, 0.4203, 0.9987], ["Te", "4a", 0.1166, 0.4253, 0.3602], ["Te", "4a", 0.1208, 0.2601, 0.8823], ["Te", "4a", 0.1423, 0.0843, 0.3832]], "relaxed_in": "r²SCAN+rVV10", "starting_structure": "a calculated one from the Alexandria database"}, "ground_state": {"method": "r²SCAN+rVV10", "program": "our DFT code", "energy_above_hull_meV_per_atom": 4, "magnetic_order": "none"}, "notes_on_the_results": {"notes": ["VASP then ran HSE06 on two of the defect's structures and on the perfect cell, with the atoms held. Those are the states that were stable in r²SCAN or might become so, and the hybrid hasn't tested any other charge. The valence-band top is the perfect cell's highest level, moved by r²SCAN's step from its k-point to the true top, and the gap of 1.8 eV is HSE06's by our DFT code. These values leave out spin–orbit coupling, which narrows the ground state's gap by 0.26 eV.", "As the Fermi level rises through the gap, the defect's charge goes from 0 to −1. (0/−1) is shallow: no deeper state of its hole was found, and a hydrogen-like model with a calculated band mass of 0.44 free-electron masses binds it by roughly 0.054 eV. No positive state was found to be stable in the gap.", "Counting from the valence-band top, the study from r²SCAN+rVV10's energies, in the same gap, has (0/−1) shallow, about 0.054 eV from the valence-band top by a hydrogen-like model.", "At a charge of −1, it has 4 Te at 2.67 Å, where Zn had 4 Te at 2.64 Å.", "In HSE06 some of the charge is in a band at a charge of 0, so that state is left out.", "These further numbers aren't settled. A state at a charge of 0 isn't counted, since some of the charge is in a band. If it is counted, then by HSE06's own states, at 0 and −1, (0/−1) lies 0.19 eV above the valence-band top. The energy of so spread a hole depends on the cell. At its one k-point, the perfect crystal's highest filled level lies 0.08 eV below the valence-band top, and the hole gains up to 0.08 eV by exchange with itself."]}, "run_times": {"this_property": ["Our DFT code, r²SCAN single point, 2 runs (12 atoms): 16 s (3×3×3 k-mesh) and 49 s (108 k-points) on 4 vCPUs (AMD EPYC).", "Our DFT code, r²SCAN single point with band energies (12 atoms, 3×3×3 k-mesh, bands at 80 k-points): 20 s on 16 vCPUs (AMD EPYC).", "Our DFT code, r²SCAN single point with band energies, 2 runs (12 atoms): 19 s (3×3×3 k-mesh, bands at 5 k-points) and 30 s (60 k-points, bands at 4 k-points) on 4 vCPUs.", "Our DFT code, HSE06 single point (12 atoms, 36 k-points): 2.8 min on 16 vCPUs (AMD EPYC).", "Our DFT code, r²SCAN DFPT Γ-point phonons, permittivity and Born charges with their ground state (12 atoms, 4×4×4 k-mesh, 6×6×6 k-mesh for the density and further k-points of its own for the field's response): 3.5 min on 16 vCPUs (AMD EPYC).", "pydefect, finite-size charge corrections, 8 runs: 2 s each on 4 vCPUs (AMD EPYC), summing to 16 s.", "Its runs, timed or not, include those on the perfect crystal, and the semilocal search for the defect's structures."]}}